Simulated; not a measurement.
{"property": "core-level binding energies and their shifts (XPS)", "surface": "bare In₀.₅Ga₀.₅As(110)", "species": "SF6 (sulfur hexafluoride), after a reaction on the surface. It is split into F3S (with no bond to the surface), F (bonded to the surface's In), F (bonded to the surface's As) and F (bonded to the surface's Ga). Within the adsorbate 3 S–F bonds opened.", "structure_from": "r²SCAN+rVV10 in our DFT code relaxed it, after a search with a learned potential. That search was for the whole adsorbate and met this product on the way, so other products may lie lower, and the barrier to it wasn't calculated. In that functional it lies at -2.39 eV from the clean slab and the free adsorbate.", "series": ["Core levels of the products of the adsorption of fluorinating gases on bare In₀.₅Ga₀.₅As(110), changing the gas", "Core levels of the products of the adsorption of SF6 on the bare (110) faces of zinc-blende semiconductors, changing the compound"], "slab": "The slab was cut from the bulk crystal, with 5 atomic layers and a bare, relaxed back. The lowest 2 are held. Here its cell has 30 As, 15 In, 15 Ga, S and 6 F in all, on 1.46 nm², which makes 0.69 of the added species per nm². The alloy is modelled as ordered, with alternate cube planes of In and Ga, so that the two alternate along the face's chains.", "definition": "A binding energy is the energy that takes one electron out of that atom's core shell, with the other electrons relaxed and the nuclei held, as in the main line of an X-ray photoelectron spectrum (XPS). It counts from the clean face's vacuum level, with the substrate's own lines held where they are on the clean face, as spectra are aligned in practice. A measured spectrum counts from the sample's Fermi level, and so lies several eV lower, so it's the distances between the lines here, the substrate's included, that compare with one. A shift is this line less the other, so that a positive one is a higher binding energy. Its initial-state part is the change in the depth of the shell's Kohn–Sham level without a hole, and its final-state part is the rest, which is negative where the hole is better screened. Satellites, multiplets and vibrations are left out.", "method": "Plane-wave PAW DFT in VASP 6.6.1, in r²SCAN, HSE06 and PBEsol, all on that one structure, with a cutoff of 450 eV, real-space projectors, Gaussian smearing of 0.05 eV, a shifted 2×2 mesh, and the Coulomb kernel cut off across the vacuum. The PAW files are As_GW, In_d, Ga_d, S_GW and F. Each energy is the difference of two self-consistent total energies, with and without the hole (ΔSCF). The hole is spherical and has no spin, and the rest of the core is frozen. The runs have no spin. The electron leaves the slab. Our own classical correction turns the thin slab, with a hole in every cell, into a thick solid with one hole. It treats the hole as a charge in a layered dielectric (after Komsa and Pasquarello, Phys. Rev. Lett. 110, 095505, 2013), whose permittivity is the slab's own answer to a field in r²SCAN. With a hole the bands' fillings are held, with few or no empty bands, so VASP's warnings of too few bands and of their order are expected. The energy is minimised until a step gains under 3 meV, or for at most 16 steps (twice, if those still gain over 30), in PBEsol from the ground state's orbitals, and then in each other functional from the last one's. That aims at the state which grows out of the ground state, though where the hole pulls an empty level down, electrons can drift into it. HSE06 took one point of that mesh, plus r²SCAN's change from there to the whole mesh. Charges are Bader's, from critic2, and count the hole's own. They're only a rough guide to a shift, since a hole makes its atom's basin swell, and the border between two atoms of one element moves easily. So a species' gain of Bader electrons overstates what the hole draws from the slab, most of all where its atom is bonded to the surface. A bond here is a distance within about 0.4 Å of the sum of two covalent radii.", "scale": "The calculation gives only differences, so each functional is made to match one measured line of each element, which no shift depends on: F 1s at 694.31 eV in HF gas (as given by Beach, 1985); S 2p3/2 at 170.2 eV in H2S gas (as given by Jolly, 1980); As 3d5/2 at 41.7 eV from the Fermi level in arsenic (as given by the X-Ray Data Booklet), with HSE06 made to match r²SCAN on AsH3 gas instead; In 3d5/2 at 443.9 eV from the Fermi level in indium (as given by the X-Ray Data Booklet), with HSE06 made to match r²SCAN on InMe3 gas instead; Ga 2p3/2 at 1116.4 eV from the Fermi level in gallium (as given by the X-Ray Data Booklet), with HSE06 made to match r²SCAN on GaMe3 gas instead. ", "known_errors": "Our lab check was on bare and ended faces of Si, Ge, diamond and SiC, small organic molecules on Si and Ge, and bare III–V faces. r²SCAN missed 31 measured shifts between two lines of one element in one sample by 0.12 eV on average, or 25% of their mean size (HSE06 by 0.12 eV and PBEsol by 0.14 eV), and by 0.6 at most, and had the right sign in 24 of the 25 of 0.2 eV or more. It missed 6 distances between lines of unlike elements by 0.17 eV on average, or 0.06% (HSE06 by 0.16 eV and PBEsol by 0.24 eV), and by 0.3 at most. In a change of those from one species or surface to another it missed by 0.23 eV, or 25% of the changes' mean size. That met our own marks. It had no case like this one, with such a species on this sort of substrate, so these values' errors may be larger. The scale of As, In and Ga is set in a metallic crystal, and carries over to other materials less well. On such scales r²SCAN's binding energies of gases were off from measurements by -0.1 to +0.1 eV for Sn, -1.2 to -0.3 eV for Ti, -1.1 to -0.3 eV for Cr, +0.3 to +0.4 eV for Fe and +0.2 to +0.9 eV for Co (at most 0.3%), and no other element was tested. A distance between such a line and another element's has that error too, and shifts between like compounds should be surer. On the molecules by which we chose the PAW files, r²SCAN's shifts differed on average from those of all-electron PySCF, whose whole core relaxes, by 0.03 eV for F (3%; 8 molecules; 0.01 eV in the final-state part alone), 0.29 eV for S (6%; 6 molecules; 0.05 eV in the final-state part alone), 0.07 eV for As (3%; 3 molecules; 0.03 eV in the final-state part alone), 0.04 eV for In (2%; 3 molecules; 0.08 eV in the final-state part alone) and 0.04 eV for Ga (2%; 4 molecules; 0.29 eV in the final-state part alone). In tests on a few insulators and semiconductors, a line moved by 0.03 eV on average and 0.16 at most with the holes twice as far apart, at the same coverage (21 holes, in PBEsol); by 0.03 eV on average and 0.10 at most with a thicker slab (9 holes, in PBEsol); by 0.01 eV on average and 0.08 at most with a finer k-mesh (15 holes, in PBEsol); by 0.03 eV on average and 0.13 at most with a cutoff of 600 eV and exact projectors (9 holes, in r²SCAN). Between our thin slabs of one compound, the distance of the substrate's own lines from each other varies by up to about 0.4 eV (0.7 in SrTiO₃). No shift of a surface species from a free molecule was checked against measurements, and such a one also has the error of the face's vacuum level. The lines are for this coverage, and include the field of the species in the other cells. In three PBEsol tests outside metals, a quarter of the coverage moved a line by 0.14 to 0.37 eV, or 14 to 27% of the species' change to the vacuum level. A line also depends on its structure: bonds 0.02 Å shorter moved one molecule's Hf 4f by 0.22 eV.", "substrate": {"about": "Its own lines are of a hole on one atom near the clean slab's middle, which is only 4 Å under its outermost atoms, moved by their initial-state shifts to the mean of that element's atoms there.", "binding_energy_eV": {"In 3d5/2": {"r²SCAN": 449.01, "HSE06": 448.97, "PBEsol": 448.91}, "Ga 2p3/2": {"r²SCAN": 1121.79, "HSE06": 1121.81, "PBEsol": 1121.62}, "As 3d5/2": {"r²SCAN": 45.48, "HSE06": 45.52, "PBEsol": 45.56}}, "electronic_permittivity_in_the_slab's_middle_in_r²SCAN": 11.2, "change_of_the_vacuum_level_from_the_clean_face's_in_r²SCAN_eV": -0.01}, "lines": [{"line": "F 1s", "atom": "F1", "which_is": "F, bonded to As of the surface", "atoms_like_it_with_itself": 1, "bond_lengths_ang": {"surface As": [1.79]}, "height_over_the_clean_face's_outermost_heavy_atom_ang": 0.8, "binding_energy_eV": {"r²SCAN": 689.3, "HSE06": 689.24, "PBEsol": 689.22}, "shifts": [{"from": "free SF6's F bonded to S", "eV": {"r²SCAN": -5.58, "HSE06": -5.65, "PBEsol": -5.57}, "initial-state_part_in_r²SCAN_eV": -2.17, "final-state_part_in_r²SCAN_eV": -3.41}], "in_r²SCAN": {"bader_charge_without_and_with_the_hole_e": [-0.68, 0.0], "species'_gain_of_bader_electrons_with_the_hole": 0.3, "correction_for_the_hole's_images_already_included_eV": 2.05}}, {"line": "S 2p3/2", "atom": "S2", "which_is": "S in F3S (which has no bond to the surface), bonded to 3 F", "atoms_like_it_with_itself": 1, "bond_lengths_ang": {"F": [1.53, 1.57, 1.58]}, "height_over_the_clean_face's_outermost_heavy_atom_ang": 2.4, "doubt": "Its energy was slow to settle, probably as electrons drifted into a level that the hole pulls down. So every functional's value may include some or all of that transfer, and a measured line may be split, or lie higher. The hole draws much of an electron from the slab, although its species has no bond to the surface. That state may be weak in a spectrum, whose main line would then lie higher. The functionals differ by over 1 eV, which is far more than usual.", "binding_energy_eV": {"r²SCAN": 174.45, "HSE06": 175.13, "PBEsol": 174.01}, "shifts": [{"from": "free SF6's S bonded to 6 F", "eV": {"r²SCAN": -5.63, "HSE06": -5.26, "PBEsol": -5.56}, "initial-state_part_in_r²SCAN_eV": -2.67, "final-state_part_in_r²SCAN_eV": -2.96}], "in_r²SCAN": {"bader_charge_without_and_with_the_hole_e": [2.65, 2.08], "species'_gain_of_bader_electrons_with_the_hole": 0.67, "correction_for_the_hole's_images_already_included_eV": 2.09}}, {"line": "F 1s", "atom": "F3", "which_is": "F, bonded to Ga of the surface", "atoms_like_it_with_itself": 1, "bond_lengths_ang": {"surface Ga": [1.87]}, "height_over_the_clean_face's_outermost_heavy_atom_ang": 1.0, "binding_energy_eV": {"r²SCAN": 688.99, "HSE06": 688.88, "PBEsol": 688.99}, "shifts": [{"from": "free SF6's F bonded to S", "eV": {"r²SCAN": -5.89, "HSE06": -6.01, "PBEsol": -5.8}, "initial-state_part_in_r²SCAN_eV": -2.71, "final-state_part_in_r²SCAN_eV": -3.18}], "in_r²SCAN": {"bader_charge_without_and_with_the_hole_e": [-0.72, -0.03], "species'_gain_of_bader_electrons_with_the_hole": 0.21, "correction_for_the_hole's_images_already_included_eV": 2.22}}, {"line": "F 1s", "atom": "F4", "which_is": "F, bonded to In of the surface", "atoms_like_it_with_itself": 1, "bond_lengths_ang": {"surface In": [2.15]}, "height_over_the_clean_face's_outermost_heavy_atom_ang": 1.2, "binding_energy_eV": {"r²SCAN": 689.2, "HSE06": 689.09, "PBEsol": 689.16}, "shifts": [{"from": "free SF6's F bonded to S", "eV": {"r²SCAN": -5.68, "HSE06": -5.8, "PBEsol": -5.63}, "initial-state_part_in_r²SCAN_eV": -2.44, "final-state_part_in_r²SCAN_eV": -3.24}], "in_r²SCAN": {"bader_charge_without_and_with_the_hole_e": [-0.7, -0.02], "species'_gain_of_bader_electrons_with_the_hole": 0.19, "correction_for_the_hole's_images_already_included_eV": 2.28}}, {"line": "F 1s", "atom": "F5", "which_is": "F in F3S (which has no bond to the surface), bonded to S", "atoms_like_it_with_itself": 1, "bond_lengths_ang": {"S": [1.58]}, "height_over_the_clean_face's_outermost_heavy_atom_ang": 3.3, "doubt": "Its energy was slow to settle, probably as electrons drifted into a level that the hole pulls down. So every functional's value may include some or all of that transfer, and a measured line may be split, or lie higher. ", "binding_energy_eV": {"r²SCAN": 692.72, "HSE06": 692.81, "PBEsol": 692.58}, "shifts": [{"from": "free SF6's F bonded to S", "eV": {"r²SCAN": -2.16, "HSE06": -2.08, "PBEsol": -2.21}, "initial-state_part_in_r²SCAN_eV": 0.22, "final-state_part_in_r²SCAN_eV": -2.38}], "in_r²SCAN": {"bader_charge_without_and_with_the_hole_e": [-0.66, 0.04], "species'_gain_of_bader_electrons_with_the_hole": 0.29, "correction_for_the_hole's_images_already_included_eV": 2.53}}, {"line": "F 1s", "atom": "F6", "which_is": "F in F3S (which has no bond to the surface), bonded to S", "atoms_like_it_with_itself": 2, "bond_lengths_ang": {"S": [1.57]}, "height_over_the_clean_face's_outermost_heavy_atom_ang": 3.4, "doubt": "Its energy was slow to settle, probably as electrons drifted into a level that the hole pulls down. So every functional's value may include some or all of that transfer, and a measured line may be split, or lie higher. The hole draws much of an electron from the slab, although its species has no bond to the surface. That state may be weak in a spectrum, whose main line would then lie higher.", "binding_energy_eV": {"r²SCAN": 692.93, "HSE06": 693.08, "PBEsol": 692.69}, "shifts": [{"from": "free SF6's F bonded to S", "eV": {"r²SCAN": -1.95, "HSE06": -1.81, "PBEsol": -2.11}, "initial-state_part_in_r²SCAN_eV": 0.61, "final-state_part_in_r²SCAN_eV": -2.56}], "in_r²SCAN": {"bader_charge_without_and_with_the_hole_e": [-0.66, 0.04], "species'_gain_of_bader_electrons_with_the_hole": 0.41, "range_of_the_like_atoms'_initial-state_shifts_from_this_one_eV": [0.0, 0.34], "correction_for_the_hole's_images_already_included_eV": 2.43}}, {"line": "As 3d5/2", "atom": "As7", "which_is": "surface As bonded to 2 Ga and In, and to F of the species", "atoms_like_it_with_itself": 1, "bond_lengths_ang": {"Ga": [2.44, 2.52], "In": [2.68], "species F": [1.79]}, "height_over_the_clean_face's_outermost_heavy_atom_ang": -0.7, "binding_energy_eV": {"r²SCAN": 46.84, "HSE06": 46.96, "PBEsol": 46.77}, "shifts": [{"from": "the substrate's own line", "eV": {"r²SCAN": 1.36, "HSE06": 1.43, "PBEsol": 1.21}, "initial-state_part_in_r²SCAN_eV": 1.03, "final-state_part_in_r²SCAN_eV": 0.33}], "in_r²SCAN": {"bader_charge_without_and_with_the_hole_e": [0.06, 0.04], "correction_for_the_hole's_images_already_included_eV": 1.96}}, {"line": "In 3d5/2", "atom": "In8", "which_is": "surface In bonded to 3 As, and to F of the species", "atoms_like_it_with_itself": 1, "bond_lengths_ang": {"As": [2.58, 2.59, 2.68], "species F": [2.15]}, "height_over_the_clean_face's_outermost_heavy_atom_ang": -0.5, "binding_energy_eV": {"r²SCAN": 449.34, "HSE06": 449.34, "PBEsol": 449.2}, "shifts": [{"from": "the substrate's own line", "eV": {"r²SCAN": 0.33, "HSE06": 0.37, "PBEsol": 0.29}, "initial-state_part_in_r²SCAN_eV": 0.04, "final-state_part_in_r²SCAN_eV": 0.29}], "in_r²SCAN": {"bader_charge_without_and_with_the_hole_e": [0.97, 1.1], "correction_for_the_hole's_images_already_included_eV": 1.99}}, {"line": "Ga 2p3/2", "atom": "Ga9", "which_is": "surface Ga bonded to 3 As, and to F of the species", "atoms_like_it_with_itself": 1, "bond_lengths_ang": {"As": [2.43, 2.44, 2.52], "species F": [1.87]}, "height_over_the_clean_face's_outermost_heavy_atom_ang": -0.5, "binding_energy_eV": {"r²SCAN": 1121.89, "HSE06": 1121.94, "PBEsol": 1121.71}, "shifts": [{"from": "the substrate's own line", "eV": {"r²SCAN": 0.1, "HSE06": 0.13, "PBEsol": 0.09}, "initial-state_part_in_r²SCAN_eV": -0.3, "final-state_part_in_r²SCAN_eV": 0.4}], "in_r²SCAN": {"bader_charge_without_and_with_the_hole_e": [0.98, 0.97], "correction_for_the_hole's_images_already_included_eV": 1.97}}], "agreement_of_the_functionals": {"shifts_whose_sign_they_agree_on": 8, "shifts_whose_sign_they_disagree_on": 0, "other_shifts_within_0.1_eV_of_zero_in_one_or_more": 1, "their_mean_span": "0.18 eV, or 6% of the shifts' mean size"}, "clean_face's_top_atoms'_binding_energies_in_r²SCAN_eV": ["As bonded to Ga and 2 In, 0.0 Å deep: 45.30", "In bonded to 3 As, 0.7 Å deep: 449.34", "Ga bonded to 3 As, 0.8 Å deep: 1121.99", "As bonded to 2 Ga and In, 0.2 Å deep: 45.30"], "structure": {"about": "In Å, with z along the outward normal. The atoms with lines are numbered, and the rest of the species and the slab's nearest atoms follow.", "cell_ang": [[10.16, 0.0, 0.0], [-0.061, 14.347, 0.0], [0.0, 0.0, 23.0]], "atoms": ["F1 0.00 0.00 0.00", "S2 -1.47 -2.33 1.58", "F3 -3.19 -1.84 0.20", "F4 -0.52 -3.77 0.46", "F5 -2.20 -1.33 2.56", "F6 -0.38 -2.67 2.65", "As7 -0.50 -0.88 -1.48", "In8 0.65 -3.29 -1.28", "Ga9 -3.02 -0.78 -1.33", "F -2.41 -3.50 1.92", "As -3.70 1.47 -0.73", "Ga 0.49 0.36 -3.34", "As -3.79 -2.20 -3.16", "As 3.17 -3.36 -0.73", "As -0.51 -4.48 -3.28"]}, "run_times": ["the ground state of a slab in VASP, in PBEsol and then r²SCAN, with its answer to a field (67 atoms): 992 s on 16 vCPUs (AMD EPYC).", "the ground state of a slab in VASP, in PBEsol and then r²SCAN and then HSE06 (67 atoms): 1,590 s on 16 vCPUs (Intel Xeon).", "a core hole of a slab in VASP, in PBEsol and then r²SCAN, 9 runs (67 atoms): 413 to 922 s each on 16 vCPUs (AMD EPYC, Intel Xeon).", "a core hole of a slab in VASP, in PBEsol and then r²SCAN and then HSE06, 9 runs (67 atoms): 849 to 2,232 s each on 16 vCPUs (AMD EPYC, Intel Xeon)."]}